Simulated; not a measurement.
{"material": "amorphous Fe₅₉Co₂₃B₁₂Al₆", "nominal_atomic_percent": {"Al": 6.0, "B": 12.0, "Co": 23.0, "Fe": 59.0}, "how_its_cells_were_made": "The learned potential PET-OMat-S 1.0 cooled 4 melts of about 100 atoms (starting temperature 2600 to 2800 K) at 72 to 76 K/ps, with its pressure corrected to DFT's, to 45% of their starting temperature, and then to 300 K in a few ps. VASP, in r²SCAN at one k-point, with collinear spin from a ferromagnetic start, then relaxed each glass's atoms and volume at 0 K. So fast a quench leaves more disorder than a real glass has, and the composition may really crystallise or unmix.", "cell": "Number 1 of 4. One cell's values scatter about the glass's.", "atoms_in_the_cell": {"Al": 6, "B": 12, "Co": 22, "Fe": 58}, "structure": {"method": "A learned potential's quench, relaxed in r²SCAN by VASP.", "cubic_cell_side_angstrom": 10.267, "positions_angstrom": {"Al": [[0.06, 10.19, 4.0], [7.16, 2.58, 4.38], [5.3, 0.51, 7.93], [6.79, 9.95, 0.25], [5.34, 7.7, 0.43], [3.8, 2.34, 6.72]], "B": [[7.39, 6.72, 8.96], [1.71, 3.14, 1.75], [0.58, 4.9, 10.17], [9.89, 5.83, 2.73], [3.5, 9.84, 5.29], [0.21, 8.13, 9.86], [8.55, 9.42, 7.58], [5.87, 4.85, 6.73], [1.51, 5.14, 7.11], [4.21, 8.1, 8.66], [2.66, 9.67, 1.07], [5.72, 3.68, 0.48]], "Co": [[1.33, 7.05, 3.2], [2.73, 7.13, 7.39], [7.59, 4.77, 5.54], [1.24, 2.56, 7.4], [6.68, 0.87, 2.44], [4.78, 5.29, 1.61], [0.17, 6.66, 1.04], [3.03, 1.42, 1.35], [5.22, 7.18, 2.95], [8.77, 5.44, 10.09], [3.51, 5.63, 3.75], [3.42, 7.81, 4.56], [2.83, 10.02, 7.5], [8.22, 0.84, 6.02], [10.19, 4.44, 5.89], [2.11, 5.23, 1.23], [6.84, 9.2, 6.27], [1.02, 6.4, 9.02], [7.57, 4.97, 7.92], [8.77, 2.89, 7.12], [8.9, 4.21, 3.62], [9.45, 6.31, 4.65]], "Fe": [[1.79, 6.11, 5.29], [4.6, 8.55, 6.61], [5.49, 1.73, 0.05], [1.51, 0.29, 9.56], [3.74, 5.1, 6.65], [3.12, 7.55, 1.81], [9.76, 1.99, 9.14], [10.04, 2.3, 5.14], [5.06, 3.89, 8.64], [3.26, 3.57, 2.98], [1.39, 2.91, 10.05], [7.69, 0.92, 8.38], [0.51, 1.17, 1.29], [7.93, 6.11, 2.12], [5.42, 6.47, 8.09], [1.02, 4.48, 3.46], [7.37, 3.65, 1.74], [7.44, 6.96, 6.72], [4.16, 9.86, 9.89], [2.41, 8.19, 9.79], [9.26, 8.61, 5.75], [6.41, 2.75, 6.95], [3.82, 1.41, 4.06], [4.68, 9.95, 1.94], [2.19, 3.55, 5.32], [9.35, 8.01, 3.05], [7.29, 7.41, 4.35], [4.93, 3.7, 5.0], [6.42, 5.49, 10.23], [5.68, 0.9, 5.48], [9.05, 1.91, 2.94], [6.28, 4.98, 3.54], [5.32, 6.44, 5.4], [1.49, 8.7, 5.57], [6.58, 8.61, 8.54], [3.65, 3.55, 0.5], [0.05, 6.63, 6.79], [7.8, 9.95, 4.1], [1.93, 0.91, 5.54], [7.51, 3.28, 9.43], [3.69, 6.05, 9.71], [0.73, 8.96, 1.4], [8.29, 7.88, 0.43], [0.02, 0.54, 7.09], [2.5, 9.67, 3.28], [1.46, 1.93, 3.42], [9.29, 9.88, 9.61], [9.91, 3.73, 1.34], [9.07, 7.57, 8.44], [5.28, 2.67, 2.4], [2.55, 4.3, 8.61], [6.93, 8.56, 2.3], [5.29, 9.21, 4.2], [10.06, 4.38, 8.32], [8.23, 1.64, 0.65], [8.84, 9.97, 1.83], [3.31, 1.79, 9.05], [0.81, 8.72, 7.9]]}}, "density": {"method": "The volume that VASP's r²SCAN gave after the learned potential's quench.", "known_error": "Against 31 measured amorphous metals it was 3% high on average, and its root-mean-square error in a change was 9%.", "g_per_cm3": 7.41}}